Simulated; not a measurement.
{"formula": "Ca2MnSb2", "space_group": "Cmc2_1", "property": "orbital make-up of the electronic states", "method": {"name": "r²SCAN+rVV10, with Löwdin's projections of the states", "program": "our DFT code", "known_error": "In our tests on 61 crystals, our DFT code and VASP agreed within 0.05 eV on a centre and 1 point on a share nine times in ten, but another choice of orbitals often changes a share by 10 to 60% of itself, and typically moves a centre by 0.1 eV, or by 0.3 for an early metal's d and 0.7 for a metal's p."}, "notes": ["Our DFT code projects the states on free atoms' orbitals, made orthogonal by Löwdin's method, and our own script averages over energy, so counts and shares are approximate.", "A shell's centre is the mean energy of the middle 80% of its filled states, over all its element's atoms, and its marks are the means around their 10% and 90% points. Its count includes its share of the bonds, so a formally empty shell has one too.", "Energies are from the valence-band top, and states are counted down to −12 eV, or −17 for Sb 5s and Sb 5p. A shell may have gaps between its marks, so its centre is a mean and needn't be a level. Weight in a distant band can pull a mark far out, and the centre too.", "The shares of the highest filled and the lowest empty state are means over any states that are degenerate with them. Those within 0.3 eV can differ, since a flatter band nearby can outweigh that state.", "The rest of the states lies in shells that aren't named, such as most elements' outer s, or in no orbital, as between the atoms. Most metals' empty p shells aren't projected on, so their neighbours' counts and shares take in part of that weight.", "The empty d shell of Ca is projected on for the shares, and not for the counts.", "The d shell of Ca is wide enough to take in part of the neighbours' states, so its weight in the filled states can be too high.", "These states are calculated without spin–orbit coupling, which would split Sb 5p.", "The remaining notes are on the crystal's structure and ground state.", "Without a U, the gap in r²SCAN+rVV10 of a compound with moments on an open d shell can be several times too narrow.", "With spin–orbit coupling a gap in r²SCAN+rVV10 is usually too narrow, so it needn't be nearer the real one than the gap without.", "r²SCAN+rVV10 can choose the wrong magnetic order, or give one to a crystal that really has none."], "caution": "The crystal's structure or ground state is in some doubt; see the notes after the results.", "values": {"filled_shells": {"Mn 3d": {"electrons_per_atom": 5.5, "centre_eV": -3.16, "lower_mark_eV": -3.7, "upper_mark_eV": -1.2}, "Sb 5s": {"electrons_per_atom": 1.8, "centre_eV": -8.79, "lower_mark_eV": -9.3, "upper_mark_eV": -7.0}, "Sb 5p": {"electrons_per_atom": 4.8, "centre_eV": -1.81, "lower_mark_eV": -3.6, "upper_mark_eV": -0.6}}, "shares_within_0.3_eV_of_the_valence_band_top_percent": {"Sb 5p": 64, "Mn 3d": 19, "Ca 3d": 14, "the rest": 3}, "shares_within_0.3_eV_of_the_conduction_band_bottom_percent": {"Ca 3d": 46, "Mn 3d": 30, "Sb 5p": 5, "the rest": 19}, "shares_of_the_highest_filled_state_percent": {"Sb 5p": 62, "Mn 3d": 26, "Ca 3d": 8, "the rest": 3}, "shares_of_the_lowest_empty_state_percent": {"Ca 3d": 53, "Mn 3d": 25, "Sb 5p": 3, "the rest": 19}}, "structure": {"cell": {"a": 4.572, "b": 16.886, "c": 7.425}, "sites": [["Ca", "4a", 0, 0.0237, 0], ["Ca", "4a", 0, 0.2026, 0.3206], ["Mn", "4a", 0, 0.4063, 0.1561], ["Sb", "4a", 0, 0.1707, 0.7494], ["Sb", "4a", 0, 0.434, 0.7833]], "relaxed_in": "r²SCAN+rVV10", "starting_structure": "a calculated one from the Alexandria database"}, "ground_state": {"method": "r²SCAN+rVV10", "program": "our DFT code", "energy_above_hull_meV_per_atom": 13, "magnetic_order": "antiferromagnetic"}, "notes_on_the_results": {"notes": ["The remaining notes are on the crystal's structure and ground state.", "The crystal lies 13 meV per atom above another structure of this formula, one from our own calculations in space group Ibam."]}, "run_times": {"this_property": ["Our DFT code, r²SCAN+rVV10 single point with density of states, 2 runs (20 atoms, 4×4×4 k-mesh, 392-point k-mesh for the density of states, spin-polarised): 8.0 to 8.1 min each on 16 vCPUs (AMD EPYC).", "Of these, the runs added for the analysis of the shells (methods run: r²SCAN+rVV10) used 2.1 vCPU-hours.", "Of these, the runs added for the analysis of the band edges (methods run: r²SCAN+rVV10) used 2.2 vCPU-hours.", "A calculation may also rest on runs that weren't added for it."]}}